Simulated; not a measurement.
{"formula": "TiCo", "space_group": "Pm-3m", "property": "the elastic constants, and the bulk, shear and Young's moduli", "method": {"name": "small strains, starting from the crystal as relaxed in vdW-DF-cx", "program": "VASP 6.6.1", "run_in": "vdW-DF-cx", "as_run": ["VASP strained the relaxed crystal, in vdW-DF-cx."], "in_general": "The cell is strained slightly along each independent direction, its atoms are relaxed, and the elastic constants are read from the stresses, in the ground state's own method and magnetic order. The moduli are Hill's means for a dense polycrystal at 0 K. They say how a perfect crystal gives at first, and nothing of when it yields or breaks. Our DFT code, VASP or ABINIT gives the forces and stresses, and our own scripts fit the constants to them. Outside our DFT code they also relax the atoms, and they correct VASP's stress for its cutoff."}, "notes": ["VASP strained the relaxed crystal, in vdW-DF-cx."], "structure": {"cell": {"a": 2.945}, "sites": [["Ti", "1a", 0, 0, 0], ["Co", "1b", 0.5, 0.5, 0.5]], "relaxed_in": "vdW-DF-cx", "starting_structure": "a calculated one from the Materials Project"}, "values": {"bulk_modulus_in_GPa": 177, "shear_modulus_in_GPa": 61, "Young's_modulus_in_GPa": 164}, "notes_on_the_results": {"notes": ["Elastic constants in GPa (atoms relaxed under strains of about 2%): C₁₁ = 250, C₁₂ = 140, C₄₄ = 65.6.", "A polycrystal, by Hill's mean: bulk modulus 177 GPa, shear modulus 61.0 GPa, Young's modulus 164 GPa, Poisson's ratio 0.35."]}, "run_times": {"this_calculation": ["The learned potential PET-OMat, finite-difference Hessian to precondition DFT's relaxation, 3 runs (2 atoms): 1 s each on 4 vCPUs (AMD EPYC), summing to 3 s.", "VASP, vdW-DF-cx relaxation in a fixed cell for the elastic constants, 3 runs (2 atoms, 28×28×28 k-mesh, spin-polarised, 1 step): 2.6 to 13 min each on 16 vCPUs (AMD EPYC), summing to 27 min.", "Together these used 7.2 vCPU-hours."]}}